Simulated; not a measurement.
{"material": "Pmc2₁ ScAlN₂(110) on Im-3m Fe(110)", "what": "A dielectric film's permittivity, and the inverse capacitance of its ideal interface, calculated in r²SCAN+rVV10", "check_against_measurements": "The interface capacitance from this method failed its check against measurements, so it is only an ideal, abrupt interface's and shouldn't be taken for a real device's. On six measured capacitors it did worse than guessing, being about 60 m²/F too low for two of amorphous Al₂O₃, for which sapphire stood in, and from 7 too low to 9 too high for the others. The permittivities were far better than guessing, but also missed the bars that were set beforehand: the static one through a few crystals with soft modes, and the electronic one narrowly.", "cell": {"method": "Both lattices are from r²SCAN+rVV10 in VASP, and the electrode is strained to fit the film. This is the pair's smallest fit, whose faces needn't be those that would grow. The learned potential PET-MAD, with D3's dispersion, relaxed 32 placings and chose the endings and how the two lie. The potential has no spin, so it held the electrode rigid, with stand-ins for any Fe or Co. r²SCAN+rVV10 in our DFT code then relaxed the stack to 0.01 eV/Å, within any symmetry that it nearly had, and with the electrode's last 3 Å held where that potential left it. In DFT the electrode started as a ferromagnet. It wasn't searched for unstable modes, and nothing tests whether the two would react.", "film": {"bulk_lattice_lengths_A": [3.322, 5.916, 4.934], "atoms": 64, "thickness_between_outer_atoms_A": 21.5, "plane_at_the_interface_before_relaxing": "2 N and 1 Al and 1 Sc"}, "electrode": {"bulk_lattice_lengths_A": [2.855, 2.855, 2.855], "atoms": 30, "thickness_between_outer_atoms_A": 8.5, "plane_at_the_interface_before_relaxing": "6 Fe", "strain_in_the_plane": "−0.2% and −3.0%"}, "shortest_distance_across": "1.96 Å, from the electrode's Fe to the film's N"}, "warnings": ["The film is one ordered cell that stands in for an alloy, and its face is named on that cell's axes."], "definitions": "The permittivity is along the film's normal. For a film of thickness t, 1/C per area is t/(ε ε₀) plus this one interface's inverse capacitance, and a capacitor's other interface adds its own. t counts from where the film would begin if all its atoms had the density of its middle, and each Å by which that plane is moved into the film adds 11.29/ε m²/F. A negative value only means that the film acts thinner than t. The added oxide thickness is the same quantity in Å of SiO₂. The electrode's imperfect screening is included. A small part of that, the Fermi level's rise within its bands, was worked out from its levels outside the program. Here t counts from 0.78 Å above the electrode's highest atom. Our DFT code's own output counts t from the input's dielectric_boundary, midway between the two sides, and lacks that small part, so it prints another value.", "with_relaxed_ions": {"method": "r²SCAN+rVV10, on 5×4 k-points with 0.15 eV of Gaussian smearing. A charged sheet over the film draws in 3×10¹² electrons per cm², and the values come from a straight line through the potential's change in the film. The ions relax in its field, at 0 K, with the film free along its normal and in shear but clamped in its plane. Constant forces cancel those that the first relaxation left.", "program": "Our DFT code (PAW, 500 eV)", "known_error": "The permittivity was a median of 4% from measurements at room temperature, on 39 crystals, but four of the five measured above 30 came out 18 to 110% too high. The inverse capacitance failed its check, and in trials on about 40 stacks a thicker film, a tighter relaxation or an electrode's finer k-mesh moved it by up to 0.8 m²/F, but for one that then fell into another structure.", "moment_of_the_cell_bohr_magnetons": 80.9, "errors_from_the_lines_bend_and_any_leak_alone": {"permittivity": 0.03, "inverse_capacitance_m2_per_F": 0.03}, "static_permittivity": 10.3, "inverse_interface_capacitance_m2_per_F": -0.9, "added_oxide_thickness_A": -0.3}, "with_frozen_ions": {"method": "r²SCAN+rVV10, on 5×4 k-points with 0.15 eV of Gaussian smearing. A charged sheet over the film draws in 3×10¹² electrons per cm², and the values come from a straight line through the potential's change in the film. The ions are frozen.", "program": "Our DFT code (PAW, 500 eV)", "known_error": "The permittivity was 5% too high on average, against 36 measured crystals. This inverse capacitance wasn't compared with measurements. A k-mesh twice as fine moved it by up to 0.3 m²/F on ten electrodes. VASP repeated it within 0.5 on five of the six stacks that had a value in both codes.", "moment_of_the_cell_bohr_magnetons": 80.9, "errors_from_the_lines_bend_and_any_leak_alone": {"permittivity": 0.01, "inverse_capacitance_m2_per_F": 0.05}, "electronic_permittivity": 5.37, "inverse_interface_capacitance_m2_per_F": -1.5, "added_oxide_thickness_A": -0.5}, "bulk_crystal": {"method": "The dielectric response of the film's bulk crystal in r²SCAN+rVV10, along the film's normal, at 0 K and in a fixed cell", "program": "our DFT code", "known_error": "Against measurements, the electronic value was 5% too high on average (41 crystals). The static one was a median of 5% off (43), but up to 60% too high where a mode is soft, and over three times too high in rutile.", "pressure_at_this_lattice_GPa": -0.7, "static_permittivity": 10.3, "electronic_permittivity": 5.37}, "structure": {"about": "As relaxed above. The first 64 atoms are the film's.", "cell_in_the_plane_A": [[4.934, 0.0], [0.0, 6.784]], "symbols": "N Sc Al N N Al Sc N N Sc Al N N Al Sc N N Sc Al N N Al Sc N N Sc Al N N Al Sc N N Sc Al N N Al Sc N N Sc Al N N Al Sc N N Sc Al N N Al Sc N N Sc Al N N Al Sc N Fe Fe Fe Fe Fe Fe Fe Fe Fe Fe Fe Fe Fe Fe Fe Fe Fe Fe Fe Fe Fe Fe Fe Fe Fe Fe Fe Fe Fe Fe", "positions_A": "3.47 3.58 37.35; 1.50 3.52 37.53; 1.64 6.85 37.06; 3.38 6.75 37.41; 0.91 5.25 36.61; -0.98 5.20 36.56; 3.90 1.73 36.54; 1.13 1.74 36.44; 3.58 5.22 34.61; 1.44 5.13 34.59; 1.55 1.71 34.52; 3.42 1.59 34.51; 0.96 6.92 33.72; -0.94 6.83 33.65; 3.90 3.36 33.61; 1.13 3.32 33.55; 3.60 6.85 31.74; 1.45 6.80 31.72; 1.54 3.33 31.66; 3.42 3.23 31.62; 0.96 1.78 30.80; -0.93 1.68 30.75; 3.91 4.99 30.72; 1.14 4.96 30.69; 3.60 1.70 28.85; 1.45 1.65 28.82; 1.54 4.96 28.79; 3.42 4.86 28.74; 0.96 3.42 27.91; -0.93 3.32 27.86; 3.92 6.63 27.83; 1.14 6.59 27.80; 3.60 3.33 25.96; 1.45 3.29 25.93; 1.54 6.60 25.90; 3.42 6.50 25.85; 0.96 5.06 25.02; -0.93 4.96 24.97; 3.91 1.48 24.94; 1.14 1.44 24.91; 3.60 4.99 23.07; 1.45 4.95 23.04; 1.54 1.45 23.01; 3.42 1.35 22.96; 0.96 6.70 22.10; -0.93 6.60 22.08; 3.92 3.13 22.08; 1.13 3.08 22.05; 3.60 6.62 20.18; 1.43 6.58 20.11; 1.54 3.09 20.15; 3.42 3.01 20.12; 0.96 1.58 19.22; -0.92 1.47 19.24; 3.90 4.76 19.19; 1.11 4.68 19.13; 3.59 1.55 17.39; 1.43 1.55 17.20; 1.50 4.75 17.24; 3.38 4.65 17.21; 0.91 3.33 16.03; 3.96 3.11 16.39; -1.07 6.50 16.36; 1.12 6.42 16.49; 0.48 2.00 6.00; 4.59 0.87 8.05; 0.49 2.01 10.09; 4.62 0.92 12.10; 0.45 2.04 14.26; 1.30 6.52 6.00; 0.48 5.39 8.05; 1.30 6.52 10.10; 0.47 5.41 12.17; 1.30 6.57 14.55; 2.12 4.26 6.00; 1.30 3.13 8.05; 2.11 4.25 10.09; 1.30 3.14 12.18; 2.15 4.27 14.33; 2.94 2.00 6.00; 2.12 0.87 8.05; 2.95 2.00 10.10; 2.12 0.85 12.17; 2.94 1.99 14.16; 3.77 6.52 6.00; 2.94 5.39 8.05; 3.76 6.52 10.09; 2.90 5.35 12.12; 3.76 6.55 13.90; 4.59 4.26 6.00; 3.77 3.13 8.05; 4.58 4.26 10.10; 3.76 3.14 12.16; 4.61 4.32 14.18"}, "run_times": ["structure search with the learned potential PET-MAD and D3 (94 atoms): 114 s on 16 vCPUs (Intel Xeon).", "r²SCAN+rVV10 relaxation of the stack in our DFT code (94 atoms): 1,052 s on 16 vCPUs (AMD EPYC).", "r²SCAN+rVV10 gating of the stack with frozen ions in our DFT code (94 atoms): 661 s on 32 vCPUs (AMD EPYC).", "r²SCAN+rVV10 gating of the stack with relaxed ions in our DFT code (94 atoms): 1,997 s on 60 vCPUs (Intel Xeon).", "r²SCAN+rVV10 dielectric response of the bulk crystal in our DFT code (8 atoms): 21 s on 16 vCPUs (AMD EPYC)."]}